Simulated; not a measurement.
{"formula": "Sc8CoGa2", "space_group": "C2/m", "property": "Bader charges", "method": {"name": "r²SCAN, with Bader's analysis of the density", "program": "our DFT code", "known_error": "In our tests on over 100 crystals, our DFT code's and VASP's mean charges of an element differed by 0.01 e in the median, and by about 0.3 e at most, in perchlorates, where our DFT code's match a calculation with all the electrons."}, "notes": ["Sites are numbered by element in the order of the structure's list, and are given only where an element's atoms differ by 0.05 e or more.", "A Bader charge is not an oxidation state: in a salt it's usually smaller, and in an alloy it also counts how the atoms share the space.", "Our own script averages the atoms' charges, and gives any maximum of the density on a bond between two like atoms of a non-metal or metalloid to those atoms.", "Electrons between the atoms, as in an electride, count as an atom's unless the density has a maximum there.", "The remaining notes are on the crystal's structure and ground state.", "r²SCAN puts the magnetic metals Cr, Fe and Co too low in energy beside many of their compounds, so one that has been made can seem unstable, most of all where that element is among its competing phases.", "r²SCAN can give a metal moments that are too large, or that the real one lacks, and can choose the wrong order."], "caution": "The crystal's structure or ground state is in some doubt; see the notes after the results.", "values": {"mean_charges_e": {"Sc": 1.13, "Co": -3.57, "Ga": -2.72}, "charges_of_unlike_sites_e": {"Sc1": 1.0, "Sc2": 1.1, "Sc3": 1.21, "Sc4": 1.15, "Sc5": 1.13, "Sc6": 1.19, "Sc7": 1.11, "Sc8": 1.13, "Ga1": -2.69, "Ga2": -2.76}, "mean_basin_volumes_Å3": {"Sc": 14.9, "Co": 37.1, "Ga": 36.1}}, "structure": {"cell": {"a": 16.616, "b": 4.752, "c": 12.399, "beta": 110.92}, "sites": [["Sc", "4i", 0.0904, 0, 0.9617], ["Sc", "4i", 0.0927, 0, 0.4762], ["Sc", "4i", 0.1418, 0, 0.2232], ["Sc", "4i", 0.1624, 0, 0.7406], ["Sc", "4i", 0.2916, 0, 0.0953], ["Sc", "4i", 0.3017, 0, 0.6041], ["Sc", "4i", 0.4757, 0, 0.3577], ["Sc", "4i", 0.4896, 0, 0.8566], ["Co", "4i", 0.0036, 0, 0.741], ["Ga", "4i", 0.3142, 0, 0.3841], ["Ga", "4i", 0.3351, 0, 0.9002]], "relaxed_in": "r²SCAN", "starting_structure": "a calculated one from the Alexandria database"}, "ground_state": {"method": "r²SCAN", "program": "our DFT code", "energy_above_hull_meV_per_atom": 77, "magnetic_order": "antiferromagnetic"}, "notes_on_the_results": {"notes": ["The remaining notes are on the crystal's structure and ground state.", "The crystal's relaxation began in space group C2/m with 11 atoms in the primitive cell, and didn't keep that symmetry.", "Against the structure on which the magnetic orders were first compared, the lowest one's relaxation strains the crystal by up to 1.1% and shifts atoms by up to 0.17 Å."]}, "run_times": {"this_property": ["Our DFT code, r²SCAN single point with Bader charges (44 atoms, 108 k-points, spin-polarised): 9.8 min on 16 vCPUs (AMD EPYC)."]}}